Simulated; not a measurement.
{"formula": "Ag3Sc(PO4)2", "space_group": "C2/m", "property": "Seebeck coefficient against doping and temperature", "of": {"carriers": "holes"}, "method": {"name": "Boltzmann equation at a constant relaxation time, on r²SCAN's bands with spin–orbit coupling", "program": "The DFT code and BoltzTraP2 26.3.1", "known_error": "In our only tests with gaps over 1 eV in r²SCAN, on three oxides and TiCoSb, whose gaps reach 2.2 eV, it fell short of all 14 measured coefficients, typically by a third."}, "notes": ["BoltzTraP2 interpolated the bands from 154 k-points that symmetry leaves distinct, and misses further points near the edges by about 1 meV.", "Each mass is that of one parabolic band with as many holes and the same conductivity or Seebeck coefficient.", "The values without an axis are for grains of all orientations side by side. In so low a symmetry the axes are the conductivity's principal ones, which are found anew at each doping and temperature.", "While one sign of carrier conducts, the coefficient depends on how the relaxation time changes with energy, and not on its length. The second set of values has scattering in proportion to the density of states, which in doped crystals missed measurements by more, nearly always falling short, and sometimes had the wrong sign.", "Doping only moves the Fermi level in the static crystal's bands, which is crude at 10²¹ per cm³. Phonon drag and polarons are left out, and whether the crystal can be so doped or so heated isn't calculated.", "The remaining notes are on the crystal's structure and ground state.", "r²SCAN puts Cu's and Ag's filled d levels too high, so such a compound's gap is typically 0.8 to 1.5 eV too narrow, and can close."], "caution": "Some of these results are doubtful; see the notes after them.", "values": {"net_doping_per_cm3": [1e+18, 1e+19, 1e+20, 1e+21], "seebeck_coefficient_microvolt_per_K": {"300 K": [780, 582, 384, 185], "600 K": [807, 609, 410, 207], "900 K": [813, 615, 416, 212]}, "seebeck_coefficient_with_scattering_by_density_of_states_microvolt_per_K": {"300 K": [763, 565, 368, 179], "600 K": [829, 631, 433, 235], "900 K": [843, 645, 446, 245]}, "seebeck_coefficient_by_axis_microvolt_per_K": {"best conducting": {"300 K": [784, 585, 387, 187], "600 K": [807, 608, 409, 206], "900 K": [811, 613, 414, 209]}, "second": {"300 K": [752, 553, 355, 195], "600 K": [823, 625, 426, 224], "900 K": [830, 632, 433, 230]}, "third": {"300 K": [787, 589, 391, 156], "600 K": [793, 595, 396, 195], "900 K": [807, 609, 410, 208]}}, "conductivity_over_relaxation_time_1e18_per_ohm_m_s": {"300 K": [0.004, 0.04, 0.4, 3.7], "600 K": [0.0027, 0.027, 0.27, 2.5], "900 K": [0.002, 0.02, 0.2, 1.9]}, "conductivity_over_relaxation_time_by_axis_1e18_per_ohm_m_s": {"best conducting": {"300 K": [0.0094, 0.094, 0.93, 8.7], "600 K": [0.0063, 0.063, 0.63, 5.9], "900 K": [0.0047, 0.047, 0.47, 4.4]}, "second": {"300 K": [0.0014, 0.014, 0.13, 1.2], "600 K": [0.00093, 0.0093, 0.093, 0.89], "900 K": [0.00076, 0.0076, 0.075, 0.72]}, "third": {"300 K": [0.0013, 0.013, 0.13, 1.1], "600 K": [0.00077, 0.0077, 0.076, 0.68], "900 K": [0.00055, 0.0055, 0.054, 0.5]}}, "fermi_level_below_the_valence_band_top_eV": {"300 K": [-0.19, -0.13, -0.07, 0.0], "600 K": [-0.41, -0.3, -0.18, -0.05], "900 K": [-0.65, -0.47, -0.29, -0.11]}, "conductivity_mass_in_electron_masses": {"300 K": [7.0, 7.0, 7.1, 7.7], "600 K": [11, 11, 11, 11], "900 K": [14, 14, 14, 15]}, "seebeck_mass_in_electron_masses": {"300 K": [9.2, 9.2, 9.1, 8.4], "600 K": [5.7, 5.7, 5.6, 5.1], "900 K": [4.0, 4.0, 3.9, 3.5]}, "highest_power_factor_over_relaxation_time_1e10_W_per_m_K2_s": {"300 K": 12, "600 K": 11, "900 K": 8.4}, "doping_at_that_power_factor_per_cm3": {"300 K": 1e+21, "600 K": 1e+21, "900 K": 1e+21}, "seebeck_coefficient_at_that_power_factor_microvolt_per_K": {"300 K": 188, "600 K": 207, "900 K": 212}, "gap_of_these_bands_eV": 2.11}, "structure": {"cell": {"a": 8.801, "b": 5.48, "c": 7.385, "beta": 96.54}, "sites": [["Ag", "2a", 0, 0, 0], ["Ag", "4i", 0.3621, 0, 0.8425], ["Sc", "2c", 0, 0, 0.5], ["P", "4i", 0.3312, 0, 0.2879], ["O", "4i", 0.2209, 0, 0.4317], ["O", "4i", 0.2422, 0, 0.095], ["O", "8j", 0.0632, 0.2728, 0.6958]], "relaxed_in": "r²SCAN", "starting_structure": "a calculated one, made by putting other elements into a structure from the Materials Project or the Crystallography Open Database and relaxing it with the learned potential PET-OMat"}, "ground_state": {"method": "r²SCAN", "program": "dft", "energy_above_hull_meV_per_atom": 17, "magnetic_order": "none"}, "notes_on_the_results": {"notes": ["The holes are so heavy that they may hop rather than move in bands, which the calculation assumes.", "The bands have a gap of 2.11 eV, against a gap of 2.13 eV without spin–orbit coupling.", "Within 0.3 eV of their top, the valence bands have maxima at the zone-boundary point k = (0.5, 0.5, −0.5) (one valley) and at the zone-boundary point k = (0, 0, 0.5) (one valley, 0.02 eV lower). Here k is in the reciprocal axes of the conventional cell. Valleys with a barrier of under 15 meV between them count as one.", "The highest power factor is sought among the dopings of 10¹⁷ to 10²¹ per cm³ that give the coefficient the carriers' own sign, and leave the Fermi level within 0.5 eV of the gap. At 600 and 900 K it is still rising at one of those limits."]}, "run_times": {"this_property": ["r²SCAN+SOC single point with band energies, 3 runs (14 atoms, 63 k-points): from 10 s (bands at 5 k-points) to 19 s (bands at 72 k-points) on 16 vCPUs (AMD EPYC), summing to 45 s.", "BoltzTraP2, band interpolation and Boltzmann transport (14 atoms, 8 bands, 154 irreducible k-points): 6 s on 4 vCPUs (Intel Xeon).", "BoltzTraP2, band interpolation and search for valleys (14 atoms, 8 bands, 154 irreducible k-points): 3 s on 4 vCPUs (Intel Xeon).", "Together these used 13 vCPU-minutes."]}}